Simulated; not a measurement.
{"formula": "NaW2O5(AsO4)", "space_group": "P2_12_12_1", "property": "point defect", "of": {"defect": "Nb on W's site", "site": ["W", "4a", 0.1116, 0.1091, 0.6547]}, "method": {"name": "r²SCAN supercell at one k-point, searched from several starting structures in PBEsol, relaxed in VASP, given its energies by single points in our DFT code, corrected for its size, and set against HSE06's band edges", "program": "VASP 6.6.1 for the supercells' structures, with our DFT code for their energies, our DFT code for the band edges and the permittivity, and pydefect 0.10.1 for the correction", "known_error": "Twenty-four acceptors' levels were 0.26 eV from measured ones on average, and mostly too deep; formation energies were 0.5 eV off for Schottky and Frenkel pairs, nearly all in halides, and a like calculation of neutral oxygen vacancies was 0.8 eV off. All those tests but the oxygen vacancies' had VASP's energies for the supercells, and not our DFT code's. The cells weren't relaxed again in our DFT code, which would usually change the energies only slightly."}, "notes": ["Where Nb has a partly filled d or f shell, its levels are less sure, since r²SCAN misplaces such a shell.", "Its structure at a charge of +1 isn't described here, and may differ by bonds that are broken or made. Only the nearest neighbours are listed, so longer bonds may be left out. In such a compound of W, HSE06's gap may be too wide as well as too narrow, and the levels' depths err with it. The edges' error also passes into the formation energies of charged states, and of those with a shallow or localised carrier.", "The remaining notes are on the crystal's structure and ground state.", "The gap in r²SCAN is typically 20 to 30% too narrow, by our tests."], "caution": "Some of these results are doubtful; see the notes after them.", "values": {"host_band_gap_eV": 3.22, "stable_charges": null, "transition_levels": [{"charges": "+2/+1", "above_valence_band_eV": null, "below_conduction_band_eV": null}, {"charges": "+1/-1", "above_valence_band_eV": null, "below_conduction_band_eV": null}], "formation_energy_with_fermi_level_at_valence_band_top_eV": {"+2": -0.7, "+1": null, "-1": 2.8}, "formation_energy_with_fermi_level_in_mid_gap_eV": 1.19, "growth_for_these_energies": {"favours_the_defect": "most", "chemical_potentials_from_elements_at_0_K_eV": {"Nb": -7.52, "W": -5.95}, "in_equilibrium_with": ["O₂ gas at 1000 K and 1 bar", "solid NaNb₂O₄(AsO₄) from the Materials Project"]}, "unpaired_electrons": {"+2": 1, "+1": 0, "-1": 0}}, "structure": {"cell": {"a": 4.91, "b": 8.693, "c": 16.613}, "sites": [["Na", "4a", 0.18, 0.0179, 0.3908], ["W", "4a", 0.1116, 0.1091, 0.6547], ["W", "4a", 0.1389, 0.6178, 0.4567], ["As", "4a", 0.1308, 0.2292, 0.2293], ["O", "4a", 0.0131, 0.2709, 0.1381], ["O", "4a", 0.048, 0.7514, 0.8991], ["O", "4a", 0.1048, 0.649, 0.7457], ["O", "4a", 0.1048, 0.7521, 0.1965], ["O", "4a", 0.1295, 0.4466, 0.8708], ["O", "4a", 0.1356, 0.9726, 0.0822], ["O", "4a", 0.1542, 0.2028, 0.9781], ["O", "4a", 0.2195, 0.4987, 0.0285], ["O", "4a", 0.2206, 0.0453, 0.2437]], "relaxed_in": "r²SCAN", "starting_structure": "a calculated one from the Materials Project"}, "ground_state": {"method": "r²SCAN", "program": "our DFT code", "energy_above_hull_meV_per_atom": 0, "magnetic_order": "none"}, "notes_on_the_results": {"notes": ["Charges from +3 to −1 were calculated, in a supercell of 104 atoms whose images lie 9.8 Å apart. There, at one mean-value k-point, away from Γ, VASP relaxed 16 defect structures with PBEsol, and then, with r²SCAN, the best at each charge that the defect held. A relaxation stops, often at its first step in the second functional, once it is predicted to gain under 4 meV more in the first or 8 meV in the second, and that gain is counted. One that runs out of steps may have up to 50 meV left. The size correction (after Kumagai and Oba) uses a static permittivity of 14 to 114 by axis. Of two sites it is on the one that is lowest at a charge of −1, by 0.08 eV in PBEsol. Its other charges were started only there, and on another site its levels may differ.", "Aligned by the mean electrostatic potential, HSE06's valence-band top lies 0.69 eV below r²SCAN's, and its conduction-band bottom 0.34 eV above r²SCAN's, whose gap is 2.19 eV with the supercell's settings. These values leave out spin–orbit coupling, which narrows the ground state's gap by 0.02 eV. Unless it is said below, a deep level stays put while those edges move, so its depth changes by that edge's shift.", "The formation energies and levels are from single points in our DFT code with r²SCAN, at the same k-point, on the structures that VASP relaxed: the perfect cell's and the defect's at charges of +3, +2, +1, 0 and −1, and also as the trapped hole distorts it. The elements' energies are our DFT code's too, as the chemical potentials are. The structures, the spins, the orbitals that decide which states count and the relaxation that follows a capture are VASP's. So are r²SCAN's own gap and band edges above.", "At a charge of −1, it has 5 O at 1.76 to 2.05 Å, where W had 5 O at 1.72 to 2.00 Å. At a charge of +2, with one unpaired electron and 87% of the atoms' spin on two O, it has 6 O at 1.88 to 2.21 Å, where W had 5 O at 1.72 to 2.00 Å, and lies 0.5 Å off the site, and one O atom has moved 1.0 Å off its site, and two O have formed a bond of 1.36 Å.", "The following capture's numbers are only for information, and aren't settled, since one of its two states is never stable. At a charge of 0 the defect can capture an electron from the conduction-band bottom, which frees 2.42 eV. The atoms then move, by 4.0 amu^½ Å in mass-weighted distance, and give 1.39 eV to phonons, so the emission peaks at 1.03 eV. Of that relaxation, 0.38 eV is the correction for the cell's size, mostly for the ions' polarisation beyond it. The motion and its forces are only those within the cell. By the forces that set off that motion, the phonons' mean energy is 64 meV, and so the Huang–Rhys factor is 22. That makes the band 0.70 eV wide at half its height in the cold, and 0.76 eV at 300 K. The two states' parabolas cross 0.19 eV up, which is the classical barrier to capture without light. Any error in HSE06's gap passes into these energies. This capture is at the level (0/−1), 0.80 eV above the valence-band top and 2.42 eV below the conduction-band bottom. That isn't among the levels above, since the state at a charge of 0 misses being stable by 0.37 eV where it comes nearest. In that state the hole traps itself. 79% of its orbital is on one O, with 6% on another O nearby. The first O's bond to As, of 1.67 Å, lengthens by 0.09 Å, its bond to Nb, of 2.27 Å, lengthens by 0.22 Å, and its bond to Na, of 2.38 Å, lengthens by 0.12 Å.", "These further numbers aren't settled. A state at a charge of +3 isn't counted, since this method can't put a further, loosely held hole on the same footing as the trapped first one. If it is counted, then by r²SCAN's own states, at +3, +2, +1, 0 and −1, without the trapped one, (+3/+2) lies 0.54 eV above the valence-band top.", "The closed shell at a charge of +1 came out unstable beside a stable open one, from whose structure it wasn't started. So a lower form or spin of it may have been missed, and its energy and levels aren't settled.", "These numbers aren't settled, and are only for information. The charges that came out stable are +2 and −1. With the Fermi level at the valence-band top, the formation energy came out at 0.65 eV at a charge of +1. Counted from the valence-band top, the runs put the level (+2/−1) at 1.17 eV.", "With the Fermi level at the valence-band top, the formation energy is 2.00 eV at a charge of 0. By these runs that charge is never stable.", "O₂ is taken as no richer than at 1000 K and 1 bar, and all else is at 0 K. With the Fermi level less than 0.35 eV above the valence-band top, or less than 0.42 eV below the conduction-band bottom, its energy is below zero, so it would form until it had pushed the Fermi level back."]}, "run_times": {"this_property": ["Our DFT code, r²SCAN single point (52 atoms, 12 k-points): 44 s on 4 vCPUs (AMD EPYC).", "Our DFT code, HSE06 single point (52 atoms, 18 k-points): 5.4 min on 32 vCPUs (AMD EPYC).", "Our DFT code, r²SCAN single point with band energies (52 atoms, 30 k-points, bands at 4 k-points): 25 s on 16 vCPUs (AMD EPYC).", "Our DFT code, r²SCAN DFPT Γ-point phonons, permittivity and Born charges with their ground state (52 atoms, 30 k-points, further k-points of its own for the field's response): 9.4 min on 16 vCPUs (AMD EPYC).", "pydefect, finite-size charge corrections, 27 runs: 2 to 6 s each on 4 vCPUs, summing to 82 s.", "Our DFT code, r²SCAN single point, 7 runs (104 atoms, 1 k-point): from 35 s (charged cell) to 5.8 min (spin-polarised, charged cell) on 4 vCPUs (Intel Xeon), summing to 16 min.", "Our DFT code, r²SCAN single point with band energies (52 atoms, 30 k-points, bands at 12 k-points): 86 s on 4 vCPUs (Intel Xeon).", "Its runs, timed or not, include those on the perfect crystal, and any on an element, but not those behind its hull of competing phases."]}}